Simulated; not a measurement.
{"formula": "Na2Ti2Sb2O", "space_group": "I4/mmm", "property": "relaxed structure and ground state", "method": {"name": "HSEsol", "program": "dft", "in_general": "The crystal is relaxed with density functional theory in a plane-wave PAW code, using HSEsol, a hybrid of PBEsol with a quarter of exact exchange at short range, with spin. DFT starts from a learned potential's guess (PET-MAD or PET-OMat) where that lies near the starting structure, and from the starting structure too where the guess goes far. A few collinear magnetic orders are tried wherever a moment survives, and the relaxation keeps the starting symmetry unless such an order lowers it. All this is at 0 K, for perfectly ordered crystals, without zero-point energy, spin–orbit coupling, a Hubbard U or long-range dispersion forces. Here r²SCAN relaxes each crystal first and searches its magnetic orders. HSEsol then relaxes it again on a coarser k-mesh, and its energy is corrected to the usual mesh by the change that r²SCAN shows between the two. In HSE06, where we tested it, that leaves an error of about 2 meV per atom in an insulator, and up to 20 in a metal. Where both functionals give a crystal no moments and a gap of over 0.15 eV, and r²SCAN shows that the coarser mesh displaces its structure, that is corrected in the same way.", "caveats": ["HSEsol keeps HSE06's screening length, which HSE06's authors chose partly by its agreement with 13 solids' measured band gaps."]}, "notes": ["HSEsol began from r²SCAN's result, and ran on a coarser k-mesh. Its energy is corrected to the usual mesh by the change that r²SCAN shows between the two, which in a metal leaves it uncertain by 5 to 20 meV per atom."], "caution": "Some of these results are doubtful; see the notes after them.", "values": {"volume_Å3_per_atom": 19.95, "density_g_per_cm3": 4.77, "formation_energy_eV_per_atom": -1.232, "band_gap_eV": 0.0, "magnetic_order": "ferrimagnetic", "net_spin_moment_μB_per_formula_unit": 0.23, "largest_atomic_spin_moment_μB": 0.69}, "structure": {"cell": {"a": 4.121, "c": 16.453}, "sites": [["Na", "4e", 0, 0, 0.1824], ["Ti", "4c", 0, 0.5, 0], ["Sb", "4e", 0, 0, 0.3797], ["O", "2a", 0, 0, 0]], "relaxed_in": "HSEsol", "starting_structure": "a measured one from the Crystallography Open Database", "before_relaxation": {"space_group": "I4/mmm", "cell": {"a": 4.153, "c": 16.56}, "sites": [["Na", "4e", 0, 0, 0.1812], ["Ti", "4c", 0, 0.5, 0], ["Sb", "4e", 0, 0, 0.3785], ["O", "2a", 0, 0, 0]]}}, "measured": ["Measured at an unlisted temperature: a = 4.153 Å and c = 16.560 Å (Ozawa et al., Journal of Solid State Chemistry 153, 275, 2000; COD 1521710). The relaxed volume is 2.2% smaller. In the measured cell, the relaxed fractional coordinates put every atom within 0.02 Å of its measured place."], "notes_on_the_results": {"notes": ["Relaxed Na₂Ti₂Sb₂O: space group I4/mmm, 7 atoms in the primitive cell, 19.95 Å³ per atom, 4.77 g/cm³", "Neighbours: Na has 1 O at 3.00 Å and 5 Sb (4 at 3.09 and 1 at 3.25 Å). Ti has 2 O at 2.06 Å (180° apart), 4 Sb at 2.86 Å and 4 Ti at 2.91 Å. Sb has 4 Ti at 2.86 Å and 5 Na (4 at 3.09 and 1 at 3.25 Å). O has 4 Ti at 2.06 Å and 2 Na at 3.00 Å [OTi₄ square]. The shortest Na–Ti distance is 3.64 Å, Na–Na 3.67 Å and Sb–Sb 3.96 Å.", "Formation energy: −1.232 eV per atom, from bcc Na (space group Im-3m), ω-Ti (space group P6/mmm, ferrimagnetic in the lowest state that our search found in HSEsol, unlike the real metal; HSEsol puts this form 27 meV per atom lower than hcp Ti), rhombohedral Sb (space group R-3m) and O₂ molecules.", "Magnetism: undecided, since HSEsol can't rank its best parallel and opposed orders. The results here are for the one that is ferrimagnetic, with a net moment of 0.23 μB per formula unit (μ₀M = 0.019 T). Spins are opposed in half of the Ti–Ti pairs at 2.91 Å and in half at 4.12 Å. The pairs that O bridges at over 140° are Ti–O–Ti at 4.12 Å (180°), all opposed. The moments within atomic spheres, whose radii are about 0.4 of each atom's shortest bond and so grow with it, are Ti 0.69 and −0.54; Sb ±0.03 and 0.00 μB. r²SCAN searched the magnetic orders from nine collinear starts, and its best with opposed spins was then relaxed in HSEsol, as were parallel spins. In HSEsol it lies 24 meV per Ti below them, give or take 70 on these k-meshes, which is too little to rank them. The order that can't be ranked against this one has a net moment. In r²SCAN itself, the best order with opposed spins lies 24 meV per Ti below parallel spins.", "This order shifts atoms by up to 0.03 Å, which is averaged out in the structure above.", "r²SCAN had relaxed the crystal to 20.48 Å³ per atom.", "Band gap (HSEsol): none, so it is a metal. The run keeps the crystal's symmetry, so it would miss a gap that needs orbitals or charges to order."], "on_the_method": {"caveats": ["Its ground state is ferrimagnetic by opposed spins, unequal in size or number, on sites that are all alike in the starting structure."]}}, "run_times": {"this_calculation": ["r²SCAN single point, 12 runs: from 6 s (7 atoms, 243 k-points, light settings) to 22 s (7 atoms, 576 k-points, spin-polarised) on 4 vCPUs, summing to 2.8 min.", "r²SCAN single point, 12 runs (spin-polarised): from 9 s (14 atoms, 144 k-points, light settings) to 4.7 min (28 atoms, 144 k-points) on 16 vCPUs, summing to 8.9 min.", "r²SCAN relaxation, 3 runs (spin-polarised): from 10 s (7 atoms, 243 k-points, 5 steps) to 36 s (28 atoms, 75 k-points, 5 steps) on 16 vCPUs (AMD EPYC), summing to 72 s.", "HSEsol single point, 2 runs (28 atoms, 18 k-points, spin-polarised): 8.0 to 31 min each on 32 vCPUs (Intel Xeon).", "HSEsol single point, 2 runs (7 atoms, 72 k-points, spin-polarised): 2.5 to 5.9 min each on 16 vCPUs.", "PBEsol+U single point, 4 runs (spin-polarised): from 10 s (7 atoms, 25 k-points) to 28 s (28 atoms, 9 k-points) on 4 vCPUs (Intel Xeon), summing to 74 s.", "PBEsol+U search for the lowest filling of the orbitals, 2 runs (spin-polarised, light settings): 22 s (7 atoms, 25 k-points) and 3.0 min (28 atoms, 9 k-points) on 4 vCPUs (Intel Xeon).", "HSEsol relaxation (28 atoms, 18 k-points, spin-polarised, 5 steps): 72 min on 32 vCPUs (Intel Xeon).", "HSEsol relaxation (7 atoms, 72 k-points, spin-polarised, 5 steps): 3.6 min on 16 vCPUs (AMD EPYC).", "Together these used 65 vCPU-hours."]}}